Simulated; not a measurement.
{"formula": "Cu2CdGeSe2S2", "space_group": "Fmm2", "property": "point defect", "of": {"defect": "S on Se's site"}, "method": {"name": "HSE06 supercell at one k-point, with the atoms held where r²SCAN left them after a search in PBEsol, and corrected for its size", "program": "VASP 6.6.1, with our DFT code for the band gap and the permittivities, and pydefect 0.10.1 for the correction"}, "notes": ["Charges from +2 to −2 were calculated, in a supercell of 48 atoms whose images lie 10.4 Å apart. There, at one mean-value k-point, away from Γ, VASP relaxed 15 defect structures with PBEsol, and then, with r²SCAN, the best at each charge that the defect held. A relaxation stops, often at its first step in the second functional, once it is predicted to gain under 4 meV more in the first or 8 meV in the second, and that gain is counted. One that runs out of steps may have up to 50 meV left. The size correction (after Kumagai and Oba) uses a static permittivity of 11.3 to 11.8 by axis, from our DFT code's perturbation theory with r²SCAN. That functional gives this crystal a direct gap of only 0.48 eV, so the permittivity is a rough one, from a coarse k-mesh that avoids the points of high symmetry.", "VASP then ran HSE06 on one of the defect's structures and on the perfect cell, with the atoms held. Those are the states that were stable in r²SCAN or might become so, and the hybrid hasn't tested any other charge. The valence-band top is the perfect cell's highest level, moved by r²SCAN's step from its k-point to the true top, and the gap of 1.2 eV is HSE06's by our DFT code.", "An electron that might trap itself beside it wasn't sought. Only the nearest neighbours are listed, so longer bonds may be left out.", "The remaining notes are on the crystal's structure and ground state.", "r²SCAN puts Cu's and Ag's filled d levels too high, so such a compound's gap is typically 0.6 to 1.1 eV too narrow, and can close."], "values": {"host_band_gap_eV": 1.22, "stable_charges": [0], "transition_levels": []}, "structure": {"cell": {"a": 7.944, "b": 7.976, "c": 10.792}, "sites": [["Cu", "8b", 0.25, 0.25, 0], ["Cd", "4a", 0, 0, 0.228], ["Ge", "4a", 0, 0, 0.7329], ["Se", "8c", 0, 0.2324, 0.8714], ["S", "8d", 0.2248, 0, 0.6024]], "relaxed_in": "r²SCAN", "starting_structure": "a calculated one from the Open Quantum Materials Database"}, "ground_state": {"method": "r²SCAN", "program": "our DFT code", "energy_above_hull_meV_per_atom": 16, "magnetic_order": "none"}, "notes_on_the_results": {"notes": ["The defect is neutral at every Fermi level, with no level found in the gap. No positive state was found to be stable in the gap. No negative state was found to be stable in the gap.", "Counting from the valence-band top, the study from r²SCAN's energies, in the same gap, has no level in the gap.", "At a charge of 0, it has 1 Ge at 2.27 Å, 2 Cu at 2.30 Å and 1 Cd at 2.56 Å, where Se had 1 Ge at 2.38 Å, 2 Cu at 2.43 Å and 1 Cd at 2.64 Å."], "on_the_method": {"known_error": "This sort of defect wasn't checked systematically, but donors' levels deeper than 0.1 eV were 0.3 eV from measured ones on average, and anion vacancies' 0.5 eV."}}, "run_times": {"this_property": ["Our DFT code, r²SCAN single point (8 atoms, 4×4×4 k-mesh): 10 s on 4 vCPUs (Intel Xeon).", "Our DFT code, HSE06 single point with band energies (8 atoms, 5×5×5 k-mesh, bands at 2 k-points): 1.7 min on 16 vCPUs (Intel Xeon).", "Our DFT code, r²SCAN single point with band energies (8 atoms, 5×5×5 k-mesh, bands at 4 k-points): 13 s on 4 vCPUs (Intel Xeon).", "Our DFT code, r²SCAN DFPT permittivity and Born charges with their ground state (8 atoms, 4×4×4 k-mesh): 14 min on 4 vCPUs (Intel Xeon).", "Our DFT code, r²SCAN DFPT Γ-point phonons with their ground state (8 atoms, 4×4×4 k-mesh): 67 s on 16 vCPUs (Intel Xeon).", "pydefect, finite-size charge corrections, 12 runs: 2 to 4 s each on 4 vCPUs, summing to 26 s.", "Its runs, timed or not, include those on the perfect crystal, and the semilocal search for the defect's structures."]}}